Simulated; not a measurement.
{"material": "monolayer GaTe on Fe(110)", "family": "contacts to monolayer semiconductors", "design": {"channel": "GaTe", "contact": "Fe", "face": null}, "system": "monolayer GaTe on Fe(110)", "channel": "GaTe", "contact": "Fe", "contact_structure": "bcc", "contact_face": "(110)", "method": "One unstrained sheet on a slab of the contact, relaxed in r²SCAN+rVV10 by our DFT code, with 0.1 eV of Gaussian smearing, from a structure that the learned potential PET-MAD had chosen and relaxed. The free sheet's HSE06 band edges, with spin–orbit shifts from r²SCAN in VASP, are placed by the electrostatic potential at the sheet's innermost atoms. The values are the cells' weighted mean.", "check_against_measurements": {"summary": "Against published spectra of 18 monolayers on clean conductors (such as those of Bruix et al.), hole barriers were 0.20 eV off (root mean square, and 0.64 at worst), and the change from one channel to another 0.13 eV off, while three monolayer transistors' electron barriers (Xing et al. and Liu et al.) were 0.16 to 0.63 eV under the calculated ones. The change from one contact to another is much less sure: in those spectra it was 0.23 eV off, no better than predicting no change (0.20), and in devices, mostly of thicker flakes that were calculated as one sheet, it was 0.34 eV off against 0.42, a gain that rests on one laboratory's series, with only 5 of 14 large calculated changes measured at half their size or more. One more measured contact gave no result, as its relaxation didn't settle. A later comparison, with one spectrum each of MoSSe, WSSe, PtTe₂, phosphorene, arsenene and PbI₂ (such as that of Sakano et al.), was worse: their hole barriers were 0.38 eV off (0.73 for phosphorene), and a change of channel 0.41 eV, against 0.73 for predicting none. Beyond those, only the dichalcogenides of Mo and W, PtSe₂, InSe and GaSe were compared. The other properties, the metallic compounds and most of the other contacts weren't.", "properties": {"electron barrier": {"bar": "missed, with an error of 0.23 eV in a change of contact in spectra, against 0.20 for predicting no change, though it met the bar in devices and, over all the spectra, for a change of channel", "least_change_taken_as_resolved": "0.45 eV"}, "hole barrier": {"bar": "missed, with an error of 0.23 eV in a change of contact in spectra, against 0.20 for predicting no change, though it met the bar in devices and, over all the spectra, for a change of channel", "least_change_taken_as_resolved": "0.45 eV"}}, "failed": {"a barrier's change between two contacts, against spectra": "an error in a change of 0.23 eV, against a bar of 0.40 and 0.20 for predicting no change, though it beat that against devices"}}, "limits": "This is an ideal, clean and static contact to an undoped sheet, unlike a metal that is evaporated straight onto one. The free sheet's edges are moved rigidly, which leaves out the contact's screening of the gap and the mixing of their states. Barriers read from transistors can be far lower. Only pure Fe, Co and Ni have spin, and no charge density wave is looked for, though a contact's free top layer can relax into one. The sheet can shift one thin slab's work function by up to about 0.3 eV.", "caution": "Some of these results are doubtful; see the notes after them.", "definitions": "The electron barrier is the sheet's conduction edge less the Fermi level, and the hole barrier the Fermi level less its valence edge. The spacing is between the two facing planes of atoms. The work of separation parts the two without letting either relax.", "free_sheet": {"structure": "GaSe type", "lattice_A": [4.064, 4.064], "ionisation_energy_eV": 5.626, "electron_affinity_eV": 3.504}, "values": {"electron_barrier_eV": 0.636, "hole_barrier_eV": 1.486, "work_function_of_slab_underside_eV": 5.034, "vacuum_level_change_on_adding_sheet_eV": -0.854, "rigid_work_of_separation_J_per_m2": 1.221, "spacing_between_outer_planes_A": 2.43}, "cells": [{"contact_thickness": "5 planes", "contact_strains": [0.0058, -0.0145], "area_A2": 57.21, "weight": 0.5, "values": {"electron_barrier_eV": 0.628, "hole_barrier_eV": 1.494, "work_function_of_slab_underside_eV": 5.033, "vacuum_level_change_on_adding_sheet_eV": -0.861, "rigid_work_of_separation_J_per_m2": 1.213, "spacing_between_outer_planes_A": 2.432}, "largest_force_eV_per_A": 0.04, "structure_from_learned_potential": {"cell_A": [[4.064, 0.0, 0.0], [-0.0, 14.078, 0.0], [0.0, 0.0, 28.824]], "symbols": ["Ga", "Ga", "Te", "Te", "Ga", "Ga", "Te", "Te", "Ga", "Ga", "Te", "Te", "Ga", "Ga", "Te", "Te", "Fe", "Fe", "Fe", "Fe", "Fe", "Fe", "Fe", "Fe", "Fe", "Fe", "Fe", "Fe", "Fe", "Fe", "Fe", "Fe", "Fe", "Fe", "Fe", "Fe", "Fe", "Fe", "Fe", "Fe", "Fe", "Fe", "Fe", "Fe", "Fe", "Fe", "Fe", "Fe", "Fe", "Fe", "Fe", "Fe", "Fe", "Fe", "Fe", "Fe", "Fe", "Fe", "Fe", "Fe", "Fe", "Fe", "Fe", "Fe", "Fe", "Fe"], "positions_A": [[3.687, -0.228, 20.444], [3.731, -0.248, 18.004], [3.693, 2.09, 21.759], [3.734, 2.108, 16.705], [5.726, 3.293, 20.497], [5.76, 3.3, 18.04], [5.728, 5.608, 21.824], [5.749, 5.604, 16.547], [3.696, 6.73, 20.491], [3.718, 6.66, 18.029], [3.688, 9.117, 21.718], [3.708, 9.043, 16.726], [5.719, 10.283, 20.438], [5.742, 10.239, 17.998], [5.719, 12.644, 21.696], [5.767, 12.612, 16.752], [-0.565, 0.095, 14.245], [1.476, 1.342, 14.246], [-0.552, 2.757, 14.284], [1.48, 4.305, 14.272], [-0.54, 5.626, 14.244], [1.486, 6.974, 14.272], [-0.554, 8.521, 14.285], [1.472, 9.939, 14.238], [-0.559, 11.19, 14.25], [1.476, 12.676, 14.283], [0.0, 12.67, 12.494], [2.032, 0.0, 12.494], [0.0, 1.408, 12.494], [2.032, 2.816, 12.494], [0.0, 4.223, 12.494], [2.032, 5.631, 12.494], [0.0, 7.039, 12.494], [2.032, 8.446, 12.494], [0.0, 9.854, 12.494], [2.032, 11.262, 12.494], [0.0, 11.262, 10.586], [2.032, 12.67, 10.586], [0.0, 14.078, 10.586], [2.032, 1.408, 10.586], [0.0, 2.816, 10.586], [2.032, 4.223, 10.586], [0.0, 5.631, 10.586], [2.032, 7.039, 10.586], [0.0, 8.446, 10.586], [2.032, 9.854, 10.586], [0.0, 9.854, 8.741], [2.032, 11.262, 8.741], [0.0, 12.67, 8.741], [2.032, 0.0, 8.741], [0.0, 1.408, 8.741], [2.032, 2.816, 8.741], [0.0, 4.223, 8.741], [2.032, 5.631, 8.741], [0.0, 7.039, 8.741], [2.032, 8.446, 8.741], [0.0, 8.446, 7.0], [2.032, 9.854, 7.0], [0.0, 11.262, 7.0], [2.032, 12.67, 7.0], [0.0, 0.0, 7.0], [2.032, 1.408, 7.0], [0.0, 2.816, 7.0], [2.032, 4.223, 7.0], [0.0, 5.631, 7.0], [2.032, 7.039, 7.0]]}, "structure_after_dft": {"cell_A": [[4.064, 0.0, 0.0], [-0.0, 14.078, 0.0], [0.0, 0.0, 28.824]], "symbols": ["Ga", "Ga", "Te", "Te", "Ga", "Ga", "Te", "Te", "Ga", "Ga", "Te", "Te", "Ga", "Ga", "Te", "Te", "Fe", "Fe", "Fe", "Fe", "Fe", "Fe", "Fe", "Fe", "Fe", "Fe", "Fe", "Fe", "Fe", "Fe", "Fe", "Fe", "Fe", "Fe", "Fe", "Fe", "Fe", "Fe", "Fe", "Fe", "Fe", "Fe", "Fe", "Fe", "Fe", "Fe", "Fe", "Fe", "Fe", "Fe", "Fe", "Fe", "Fe", "Fe", "Fe", "Fe", "Fe", "Fe", "Fe", "Fe", "Fe", "Fe", "Fe", "Fe", "Fe", "Fe"], "positions_A": [[3.728, -0.266, 20.848], [3.752, -0.269, 18.405], [3.689, 2.071, 22.111], [3.685, 2.049, 17.003], [5.716, 3.247, 20.838], [5.736, 3.246, 18.367], [5.731, 5.584, 22.113], [5.762, 5.584, 16.883], [3.699, 6.732, 20.819], [3.727, 6.727, 18.344], [3.722, 9.088, 22.083], [3.739, 9.108, 17.006], [5.758, 10.254, 20.82], [5.757, 10.281, 18.372], [5.76, 12.608, 22.081], [5.781, 12.632, 17.076], [0.005, -0.026, 14.61], [2.034, 1.423, 14.54], [-0.006, 2.823, 14.552], [2.024, 4.21, 14.542], [-0.01, 5.63, 14.582], [2.016, 7.065, 14.562], [-0.008, 8.433, 14.519], [2.037, 9.826, 14.603], [-0.007, 11.288, 14.555], [2.023, 12.662, 14.537], [0.0, 12.67, 12.531], [2.032, 0.0, 12.531], [0.0, 1.408, 12.531], [2.032, 2.816, 12.531], [0.0, 4.223, 12.531], [2.032, 5.631, 12.531], [0.0, 7.039, 12.531], [2.032, 8.446, 12.531], [0.0, 9.854, 12.531], [2.032, 11.262, 12.531], [0.0, 11.262, 10.502], [2.032, 12.67, 10.502], [0.0, 14.078, 10.502], [2.032, 1.408, 10.502], [0.0, 2.816, 10.502], [2.032, 4.223, 10.502], [0.0, 5.631, 10.502], [2.032, 7.039, 10.502], [0.0, 8.446, 10.502], [2.032, 9.854, 10.502], [0.0, 9.854, 8.477], [2.032, 11.262, 8.477], [0.0, 12.67, 8.477], [2.032, 0.0, 8.477], [0.0, 1.408, 8.477], [2.032, 2.816, 8.477], [0.0, 4.223, 8.477], [2.032, 5.631, 8.477], [0.0, 7.039, 8.477], [2.032, 8.446, 8.477], [0.0, 8.446, 6.472], [2.032, 9.854, 6.472], [0.0, 11.262, 6.472], [2.032, 12.67, 6.472], [0.0, 0.0, 6.472], [2.032, 1.408, 6.472], [0.0, 2.816, 6.472], [2.032, 4.223, 6.472], [0.0, 5.631, 6.472], [2.032, 7.039, 6.472]]}}, {"contact_thickness": "6 planes", "contact_strains": [0.0058, -0.0145], "area_A2": 57.21, "weight": 0.5, "values": {"electron_barrier_eV": 0.644, "hole_barrier_eV": 1.479, "work_function_of_slab_underside_eV": 5.035, "vacuum_level_change_on_adding_sheet_eV": -0.848, "rigid_work_of_separation_J_per_m2": 1.229, "spacing_between_outer_planes_A": 2.427}, "largest_force_eV_per_A": 0.035, "structure_from_learned_potential": {"cell_A": [[4.064, 0.0, 0.0], [-0.0, 14.078, 0.0], [0.0, 0.0, 30.666]], "symbols": ["Ga", "Ga", "Te", "Te", "Ga", "Ga", "Te", "Te", "Ga", "Ga", "Te", "Te", "Ga", "Ga", "Te", "Te", "Fe", "Fe", "Fe", "Fe", "Fe", "Fe", "Fe", "Fe", "Fe", "Fe", "Fe", "Fe", "Fe", "Fe", "Fe", "Fe", "Fe", "Fe", "Fe", "Fe", "Fe", "Fe", "Fe", "Fe", "Fe", "Fe", "Fe", "Fe", "Fe", "Fe", "Fe", "Fe", "Fe", "Fe", "Fe", "Fe", "Fe", "Fe", "Fe", "Fe", "Fe", "Fe", "Fe", "Fe", "Fe", "Fe", "Fe", "Fe", "Fe", "Fe", "Fe", "Fe", "Fe", "Fe", "Fe", "Fe", "Fe", "Fe", "Fe", "Fe"], "positions_A": [[1.647, 6.106, 22.343], [1.669, 6.114, 19.884], [1.646, 8.423, 23.666], [1.659, 8.421, 18.394], [3.678, 9.547, 22.335], [3.692, 9.485, 19.872], [3.674, 11.933, 23.562], [3.69, 11.863, 18.563], [1.641, 13.093, 22.276], [1.662, 13.057, 19.835], [1.641, 15.454, 23.536], [1.692, 15.431, 18.593], [3.673, 16.662, 22.287], [3.72, 16.648, 19.847], [3.678, 18.98, 23.605], [3.708, 19.003, 18.547], [-0.57, -0.076, 16.091], [1.466, 1.414, 16.126], [-0.576, 2.914, 16.087], [1.465, 4.157, 16.087], [-0.563, 5.573, 16.126], [1.469, 7.123, 16.114], [-0.552, 8.445, 16.086], [1.473, 9.79, 16.116], [-0.565, 11.334, 16.125], [1.462, 12.753, 16.079], [0.0, 12.67, 14.33], [2.032, 0.0, 14.33], [0.0, 1.408, 14.33], [2.032, 2.816, 14.33], [0.0, 4.223, 14.33], [2.032, 5.631, 14.33], [0.0, 7.039, 14.33], [2.032, 8.446, 14.33], [0.0, 9.854, 14.33], [2.032, 11.262, 14.33], [0.0, 11.262, 12.436], [2.032, 12.67, 12.436], [0.0, 14.078, 12.436], [2.032, 1.408, 12.436], [0.0, 2.816, 12.436], [2.032, 4.223, 12.436], [0.0, 5.631, 12.436], [2.032, 7.039, 12.436], [0.0, 8.446, 12.436], [2.032, 9.854, 12.436], [0.0, 9.854, 10.592], [2.032, 11.262, 10.592], [0.0, 12.67, 10.592], [2.032, 0.0, 10.592], [0.0, 1.408, 10.592], [2.032, 2.816, 10.592], [0.0, 4.223, 10.592], [2.032, 5.631, 10.592], [0.0, 7.039, 10.592], [2.032, 8.446, 10.592], [0.0, 8.446, 8.744], [2.032, 9.854, 8.744], [0.0, 11.262, 8.744], [2.032, 12.67, 8.744], [0.0, 0.0, 8.744], [2.032, 1.408, 8.744], [0.0, 2.816, 8.744], [2.032, 4.223, 8.744], [0.0, 5.631, 8.744], [2.032, 7.039, 8.744], [0.0, 7.039, 7.0], [2.032, 8.446, 7.0], [0.0, 9.854, 7.0], [2.032, 11.262, 7.0], [0.0, 12.67, 7.0], [2.032, 14.078, 7.0], [0.0, 1.408, 7.0], [2.032, 2.816, 7.0], [0.0, 4.223, 7.0], [2.032, 5.631, 7.0]]}, "structure_after_dft": {"cell_A": [[4.064, 0.0, 0.0], [-0.0, 14.078, 0.0], [0.0, 0.0, 30.666]], "symbols": ["Ga", "Ga", "Te", "Te", "Ga", "Ga", "Te", "Te", "Ga", "Ga", "Te", "Te", "Ga", "Ga", "Te", "Te", "Fe", "Fe", "Fe", "Fe", "Fe", "Fe", "Fe", "Fe", "Fe", "Fe", "Fe", "Fe", "Fe", "Fe", "Fe", "Fe", "Fe", "Fe", "Fe", "Fe", "Fe", "Fe", "Fe", "Fe", "Fe", "Fe", "Fe", "Fe", "Fe", "Fe", "Fe", "Fe", "Fe", "Fe", "Fe", "Fe", "Fe", "Fe", "Fe", "Fe", "Fe", "Fe", "Fe", "Fe", "Fe", "Fe", "Fe", "Fe", "Fe", "Fe", "Fe", "Fe", "Fe", "Fe", "Fe", "Fe", "Fe", "Fe", "Fe", "Fe"], "positions_A": [[1.603, 6.074, 22.767], [1.62, 6.046, 20.293], [1.621, 8.41, 24.044], [1.655, 8.389, 18.817], [3.653, 9.56, 22.753], [3.682, 9.531, 20.277], [3.676, 11.917, 24.017], [3.689, 11.912, 18.938], [1.648, 13.082, 22.753], [1.642, 13.084, 20.303], [1.65, 15.436, 24.013], [1.664, 15.433, 19.001], [3.682, 16.638, 22.777], [3.7, 16.61, 20.333], [3.64, 18.974, 24.04], [3.63, 18.926, 18.925], [-0.007, 0.026, 16.494], [2.025, 1.403, 16.465], [0.006, 2.795, 16.541], [2.036, 4.248, 16.478], [-0.008, 5.639, 16.481], [2.024, 7.023, 16.478], [-0.01, 8.443, 16.507], [2.013, 9.874, 16.499], [-0.01, 11.254, 16.451], [2.038, 12.643, 16.532], [0.0, 12.67, 14.46], [2.032, 0.0, 14.46], [0.0, 1.408, 14.46], [2.032, 2.816, 14.46], [0.0, 4.223, 14.46], [2.032, 5.631, 14.46], [0.0, 7.039, 14.46], [2.032, 8.446, 14.46], [0.0, 9.854, 14.46], [2.032, 11.262, 14.46], [0.0, 11.262, 12.433], [2.032, 12.67, 12.433], [0.0, 14.078, 12.433], [2.032, 1.408, 12.433], [0.0, 2.816, 12.433], [2.032, 4.223, 12.433], [0.0, 5.631, 12.433], [2.032, 7.039, 12.433], [0.0, 8.446, 12.433], [2.032, 9.854, 12.433], [0.0, 9.854, 10.403], [2.032, 11.262, 10.403], [0.0, 12.67, 10.403], [2.032, 0.0, 10.403], [0.0, 1.408, 10.403], [2.032, 2.816, 10.403], [0.0, 4.223, 10.403], [2.032, 5.631, 10.403], [0.0, 7.039, 10.403], [2.032, 8.446, 10.403], [0.0, 8.446, 8.376], [2.032, 9.854, 8.376], [0.0, 11.262, 8.376], [2.032, 12.67, 8.376], [0.0, 0.0, 8.376], [2.032, 1.408, 8.376], [0.0, 2.816, 8.376], [2.032, 4.223, 8.376], [0.0, 5.631, 8.376], [2.032, 7.039, 8.376], [0.0, 7.039, 6.37], [2.032, 8.446, 6.37], [0.0, 9.854, 6.37], [2.032, 11.262, 6.37], [0.0, 12.67, 6.37], [2.032, 14.078, 6.37], [0.0, 1.408, 6.37], [2.032, 2.816, 6.37], [0.0, 4.223, 6.37], [2.032, 5.631, 6.37]]}}], "notes_on_the_results": {"notes": ["the sheet is chemically bound, by over 1 J/m², so mixed states may lie in its gap, and the barriers only say where the free sheet's edges would lie"]}, "run_times": ["starting structure from the learned potential PET-MAD, 2 runs (66 to 76 atoms): 34 s each on 16 vCPUs (Intel Xeon).", "r²SCAN+rVV10 relaxation in our DFT code, 2 runs (66 to 76 atoms): 1,140 to 1,790 s each on 60 vCPUs (AMD EPYC).", "r²SCAN+rVV10 single point in our DFT code, 2 runs (66 to 76 atoms): 722 to 1,772 s each on 60 vCPUs (AMD EPYC).", "r²SCAN+rVV10 single points on the whole and its two parts in our DFT code, 2 runs (66 to 76 atoms): 362 to 2,086 s each on 60 vCPUs (AMD EPYC, Intel Xeon)."]}